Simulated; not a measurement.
{"formula": "LaYTe2", "space_group": "R3m", "property": "orbital make-up of the electronic states", "method": {"name": "r²SCAN+rVV10, with Löwdin's projections of the states", "program": "our DFT code", "known_error": "In our tests on 61 crystals, our DFT code and VASP agreed within 0.05 eV on a centre and 1 point on a share nine times in ten, but another choice of orbitals often changes a share by 10 to 60% of itself, and typically moves a centre by 0.1 eV, or by 0.3 for an early metal's d and 0.7 for a metal's p."}, "notes": ["Our DFT code projects the states on free atoms' orbitals, made orthogonal by Löwdin's method, and our own script averages over energy, so counts and shares are approximate.", "A shell's centre is the mean energy of the middle 80% of its filled states, over all its element's atoms, and its marks are the means around their 10% and 90% points. Its count includes its share of the bonds, so a formally empty shell has one too.", "Energies are from the Fermi level, and states are counted down to −12 eV, or −17 for La 5d, Y 4d, Te 5s and Te 5p. A shell may have gaps between its marks, so its centre is a mean and needn't be a level. Weight in a distant band can pull a mark far out, and the centre too.", "Densities of states are of both spins, and are converged to about 5%, except beside narrow peaks and in dips. Those at the Fermi level are averaged over about 0.1 eV, so beside a steep edge they take in its tail.", "The rest of the states lies in shells that aren't named, such as most elements' outer s, or in no orbital, as between the atoms. Most metals' empty p shells aren't projected on, so their neighbours' counts and shares take in part of that weight.", "The d shells of La and Y are wide enough to take in part of the neighbours' states, so their weight in the filled states and at the Fermi level can be too high.", "The f shell of La is empty in the free atom, so its count is mixed in from other states, and its weight in the filled states and at the Fermi level depends much on the projection.", "These states are calculated without spin–orbit coupling, which would split Te 5p."], "caution": "The crystal's structure or ground state is in some doubt; see the notes after the results.", "structure": {"cell": {"a": 4.299, "c": 23.63}, "sites": [["La", "3a", 0, 0, 0], ["Y", "3a", 0, 0, 0.1756], ["Te", "3a", 0, 0, 0.4248], ["Te", "3a", 0, 0, 0.5839]], "relaxed_in": "r²SCAN+rVV10", "starting_structure": "a calculated one from the Alexandria database"}, "values": {"filled_shells": {"La 5d": {"electrons_per_atom": 2.3, "centre_eV": null, "lower_mark_eV": null, "upper_mark_eV": -0.5}, "La 4f": {"electrons_per_atom": 0.2, "centre_eV": -2.32, "lower_mark_eV": -4.6, "upper_mark_eV": -0.3}, "Y 4d": {"electrons_per_atom": 2.2, "centre_eV": null, "lower_mark_eV": null, "upper_mark_eV": -0.4}, "Te 5s": {"electrons_per_atom": 1.6, "centre_eV": -12.38, "lower_mark_eV": -12.8, "upper_mark_eV": -12.0}, "Te 5p": {"electrons_per_atom": 4.4, "centre_eV": -4.1, "lower_mark_eV": -5.3, "upper_mark_eV": -3.1}}, "states_at_the_fermi_level_per_eV_per_atom": 0.37, "mean_states_per_eV_per_atom_in_ranges_from_the_fermi_level": {"−1.5 to 0 eV": 0.33, "−0.3 to 0 eV": 0.23, "0 to 0.3 eV": 0.62, "0 to 1.5 eV": 1.83}, "shares_at_the_fermi_level_percent": {"La 5d": 41, "Y 4d": 37, "La 4f": 8, "Te 5p": 5, "the rest": 9}, "states_at_the_fermi_level_per_eV_per_atom_of_its_element": {"La 5d": 0.6, "La 4f": 0.11, "Y 4d": 0.54, "Te 5s": 0.004, "Te 5p": 0.036}}, "ground_state": {"method": "r²SCAN+rVV10", "program": "our DFT code", "energy_above_hull_meV_per_atom": 54, "magnetic_order": "none"}, "notes_on_the_results": {"notes": ["Part of La 5d lies far down, among the s bands, which pull its lower mark down to −8.6 eV, and can pull its centre too, which comes out at −3.04 eV, so neither is given as a value.", "Part of Y 4d lies far down, among the s bands, which pull its lower mark down to −8.4 eV, and can pull its centre too, which comes out at −2.88 eV, so neither is given as a value.", "Within 1.5 eV of the Fermi level the density of states, per eV and atom and averaged over about 0.1 eV, is highest (7.14) at the upper end of that range. Unaveraged, it is under 0.002, as in a gap or a very light band, from about −2.47 to −1.42 eV.", "The remaining notes are on the crystal's structure and ground state.", "Another structure of this formula, one from Alexandria in space group R-3m, lies 43 meV per atom below the crystal."]}, "run_times": {"this_property": ["Our DFT code, r²SCAN+rVV10 single point with density of states (4 atoms, 10×10×10 k-mesh, 18×18×18 k-mesh for the density of states): 20 s on 16 vCPUs (AMD EPYC)."]}}